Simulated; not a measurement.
{"formula": "CuMg2IrO6", "space_group": "P2_1/c", "property": "magnetic ordering temperature, exchange couplings and magnons", "method": {"name": "r²SCAN linear response, with a classical Monte Carlo", "program": "The DFT code and UppASD 6.0.2"}, "notes": ["The spins are turned slightly, with all the electrons free to relax, and the energy is mapped on E = −Σ J e·e over pairs of unit vectors, so a positive J favours parallel spins.", "The response leaves out the U with which the crystal was relaxed.", "The Curie–Weiss temperature is much rougher than an ordering temperature, and can have the wrong sign where couplings compete.", "A coupling's neighbours are the number of such pairs that an atom of its first site has, on average.", "An element's sites are numbered as they come in the structure.", "The values leave out spin–orbit coupling.", "The remaining notes are on the crystal's structure and ground state.", "The ground state's two gaps alone don't show whether spin–orbit coupling has inverted the bands.", "The magnetic orders were compared without spin–orbit coupling, which is strong on Ir, and can change which is lowest.", "r²SCAN+U can choose the wrong magnetic order, or give one to a crystal that really has none.", "Where Cu is beyond divalent, the gap and the moments can be false: r²SCAN with a U gave both to LaCuO₃, whose films are paramagnetic metals (Wang et al., arXiv:2504.07369, 2025)."], "caution": "Some of these results are doubtful; see the notes after them.", "values": {"neel_temperature_K": 206, "mean_field_temperature_K": 298, "curie_weiss_temperature_K": -145, "model_keeps_the_order": true, "magnon_bandwidth_meV": 263, "fastest_magnon_speed_km_per_s": 25, "slowest_magnon_speed_km_per_s": 16, "mean_spins_with_what_they_induce_μB": {"Cu": 0.6, "Ir": 2.43}, "chief_couplings": [{"pair": "Cu–Ir", "distance_Å": 3.53, "neighbours": 2, "spins": "opposed", "J_meV": -22.4}, {"pair": "Cu–Ir", "distance_Å": 3.53, "neighbours": 2, "spins": "opposed", "J_meV": -9.0}, {"pair": "Cu–Ir", "distance_Å": 4.18, "neighbours": 2, "spins": "parallel", "J_meV": 3.5}, {"pair": "Cu–Cu", "distance_Å": 4.85, "neighbours": 2, "spins": "parallel", "J_meV": -1.2}, {"pair": "Cu–Cu", "distance_Å": 7.05, "neighbours": 2, "spins": "parallel", "J_meV": 2.0}, {"pair": "Cu–Cu", "distance_Å": 7.05, "neighbours": 2, "spins": "parallel", "J_meV": 0.1}, {"pair": "Ir–Ir", "distance_Å": 4.85, "neighbours": 2, "spins": "parallel", "J_meV": -2.5}, {"pair": "Ir–Ir", "distance_Å": 5.44, "neighbours": 4, "spins": "opposed", "J_meV": -1.5}, {"pair": "Ir–Ir", "distance_Å": 5.49, "neighbours": 4, "spins": "opposed", "J_meV": -1.0}]}, "structure": {"cell": {"a": 4.849, "b": 5.119, "c": 9.607, "beta": 119.59}, "sites": [["Cu", "2a", 0, 0, 0], ["Mg", "4e", 0.204, 0.0659, 0.7438], ["Ir", "2d", 0.5, 0, 0.5], ["O", "4e", 0.1251, 0.2031, 0.4286], ["O", "4e", 0.2032, 0.7044, 0.401], ["O", "4e", 0.4638, 0.0882, 0.2981]], "relaxed_in": "r²SCAN+U (U = 3 eV on Cu)", "starting_structure": "a calculated one from the Materials Project"}, "ground_state": {"method": "r²SCAN+U", "program": "dft", "energy_above_hull_meV_per_atom": 47, "magnetic_order": "antiferromagnetic"}, "notes_on_the_results": {"notes": ["In this calculation it is an insulator, with a gap of 0.19 eV. That is judged on a k-mesh, between whose points so narrow a gap may close. The moments on O1 (0.15 μB) and O3 (0.25 μB) count as induced, and not as spins. Induced moments are by Hirshfeld's partitioning.", "All of one atom's couplings add up to: Cu +72.3, Ir +81.4 meV. In such a sum each counts as positive where it favours this order. The model fades them out between 7 and 14 Å, and each sum is of the faded ones, though the chief couplings are given whole. In the model, parallel spins lie 69 meV per spin above this order, with the structure held.", "In the model this order is stable against every small turn, so no spiral, canting or other order lies lower.", "The magnons are from linear spin-wave theory without anisotropy. The highest magnons lie above this calculation's gap of about 0.19 eV, though the theory assumes that they lie far below the electrons' own excitations. So their bandwidth may be far too high.", "The response is on a k-mesh of 140 points, with a smearing of 0.05 eV. The DFT code warned that this smearing is too wide for a gap on that mesh, so the couplings may be far from those at 0 K.", "Moments on 4d and 5d elements, here Ir, often shrink when they're turned far, which this model leaves out.", "With the same couplings, quantum spins that all had one S would have mean-field and Curie–Weiss temperatures (S + 1)/S times as large as these classical ones. But the model's moments differ in size, and if the real spins do too, no such factor holds.", "On Cu, r²SCAN's magnons are probably too high, as Sr₂CuO₂Cl₂'s are by nearly half.", "The remaining notes are on the crystal's structure and ground state.", "The crystal has moments on Ir, which has no U, and in our tests on such compounds so narrow a gap in r²SCAN+U was typically a seventh of HSE06's."]}, "run_times": {"this_property": ["r²SCAN single point (20 atoms, 72 k-points, spin-polarised, light settings): 14 s on 16 vCPUs (AMD EPYC).", "r²SCAN single point with exchange couplings (20 atoms, 140 k-points, spin-polarised): 10 min on 16 vCPUs (Intel Xeon).", "UppASD, classical Heisenberg Monte Carlo temperature scan with the model's ground state and spin waves (4 spins and 436 couplings per cell, supercells of some thousands of spins): 2.6 min on 2 vCPUs (AMD EPYC).", "Together these used 2.9 vCPU-hours."]}}